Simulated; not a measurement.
{"defect": "interstitial H", "place": "2.3 Å into the orthorhombic Hf₀.₅Zr₀.₅O₂ from interface 1, orthorhombic Hf₀.₅Zr₀.₅O₂(100) under amorphous SiO₂", "stack": "orthorhombic Hf₀.₅Zr₀.₅O₂(100) on amorphous SiO₂", "series": ["interstitial H in a stack of orthorhombic Hf₀.₅Zr₀.₅O₂(100) on amorphous SiO₂, by its depth at interface 1, orthorhombic Hf₀.₅Zr₀.₅O₂(100) under amorphous SiO₂"], "model": "The clean cell has 261 atoms and is 11.3 × 11.3 Å in the plane. It repeats 13 Å of orthorhombic Hf₀.₅Zr₀.₅O₂ and 13 Å of amorphous SiO₂, with no vacuum. The periodic stack has 13 Å of orthorhombic Hf₀.₅Zr₀.₅O₂(100), at its own lattice, and 13 Å of amorphous SiO₂, with two abrupt interfaces and no hydrogen. The crystal's longest axis is normal to the interfaces, so it is polarised along them, and not across them. The glass was melted and quenched between the crystal's faces, with springs to keep the crystal whole, on the learned potential NEP89, and then annealed on the learned potential PET-MAD, while a restraint kept the layers from polarising along the normal. This one was chosen from 8 that r²SCAN relaxed, by their energies, gaps, built-in fields and odd coordinations. It was made with Hf, of which Zr then replaced half, in an ordered pattern. r²SCAN aged it by keeping whichever of 252 local disturbances lowered it, and relaxed its atoms and its period. It is one model of many possible local structures.", "method": "Plane-wave PAW DFT in our DFT code, with waves that fade out about a cutoff of 510 eV and end at 561, the one k-point (¼, ¼, ¼) and 0.01 eV of Gaussian smearing. The meta-GGA r²SCAN and the screened hybrid HSE06 each relaxed all the atoms, at a fixed lattice. The learned potential PET-MAD, which knows no charge, relaxed 100 starts near this site and proposed 29 forms. Rough neutral single points, and then the relaxed states' orbitals, suggested which charges could be stable with the Fermi level between about -0.6 and 6.9 eV on HSE06's scale below. No charge past ±4 was tried, nor past ±2 in a cell that differs from the clean one only by an O atom or an added H. r²SCAN relaxed the likeliest forms, and some that were built by rule, with the charge +1, 0 or −1. In each charge that it held, it also relaxed any new form among the lowest two that another learned potential found from those forms and 32 or more distortions. That search had two rounds, whose starts and forms are counted together, repeats included. The second had more and other distortions, and handed up to twice as many forms to r²SCAN. HSE06 relaxed the lowest of them and further starts, with the charge +1, 0 or −1. Each charge's lowest state was then solved again, in every functional, with a free spin and a search for lower electronic states. A charge counts only if it stays at the defect. Its periodic images are removed by this study's own solution of Komsa and Pasquarello's model, with a Gaussian charge and a fitted dipole between layers of calculated permittivity, lined up at the far atoms. As a check, HSE06 relaxed each state again in a cell of twice the area, without that search. A layer's band edges are calculated apart, in the same functional on a k-mesh, and lined up by the potential at its inner atoms. They are the bulk material's, and lack a thin layer's confinement, though a monolayer's are those of the lone sheet. A crystal's have r²SCAN's shift from spin–orbit coupling, which nothing else has, and a glass's lie in the tails of its bands. No energy has vibrations or temperature.", "known_errors": "Against 10 measured levels of dangling bonds at Si and SiC under SiO₂, HSE06 was 0.58 eV off on average (28% of the gap). That failed our check, as it did no better between like cases than predicting no change. On Si its +1/0 levels were on average 0.31 eV too low (28%), and its 0/−1 levels 0.13 eV too high (12%). On SiC those of a C adatom over a second-layer C, which may not be the measured centre, were 2.01 eV too high (62%). Against 46 measured levels of main-group defects in bulk crystals, placed in the middle of such stacks' channels, HSE06 gave a value for 43, and was 0.13 eV off on average (7% of the gap). That missed our marks, but beat predicting no change between like cases. Against 24 measured levels of transition metals placed likewise, HSE06 was 0.18 eV off on average (13% of the gap). That passed our check. Against 9 measured levels in insulators, which are less surely assigned, HSE06 gave a value for 7, and was 0.54 eV off on average (8% of the insulator's calculated gap), mostly too low. That missed our marks, but beat predicting no change between like cases. Against 36 measured valence offsets at insulators, HSE06 was 0.73 eV off on average (36% of their size), mostly too low. That missed our marks, but beat predicting no change between like cases. HSE06's isotropic hyperfine couplings were a median of 22% from 9 measured ones. That missed our marks, but beat predicting no change between like cases. A 4×4 k-mesh moved r²SCAN's formation energies of seven defects by up to 0.03 eV (about 1%) in a stack on Si that is 12 Å wide, and a Si vacancy's by 0.18 eV (about 5%) in one of 11 Å. The search for forms had one round unless the method says two, and it can miss a lower one, above all in a glass. After one round, a harder search put some charge over 0.1 eV lower in r²SCAN in 18 of 70 random defects, by 0.55 eV on average (19% of those formation energies) and up to 1.3. After two, a third round did so in 8 of 50 others, by 0.47 eV on average (23% of those formation energies) and up to 1.0. A state with fewer than two unpaired electrons had our DFT code's light search for lower electronic states, and its standard one lowered none of 180 such states. In 139 defects, VASP's r²SCAN levels on the same structures differed by 0.02 eV on average (0.8% of the first layer's HSE06 gap).", "notes": ["In HSE06's charge 0 the H is no atom or hydride, but still a proton on an anion, and each electron beyond charge +1 lies on the stack's own atoms beside it.", "In charge +1 it lies 0.8 Å into the orthorhombic Hf₀.₅Zr₀.₅O₂ from interface 1, orthorhombic Hf₀.₅Zr₀.₅O₂(100) under amorphous SiO₂.", "In charge −1 it lies 0.7 Å into the amorphous SiO₂ from interface 1, orthorhombic Hf₀.₅Zr₀.₅O₂(100) under amorphous SiO₂."], "conventions": "Edges, levels and orbitals count from each functional's own valence edge of orthorhombic Hf₀.₅Zr₀.₅O₂, where that layer comes nearest to the defect. A formation energy has the Fermi level there, and exchanges atoms with H₂ molecules. Atoms keep their numbers in the clean stack. The near atoms' places count from the defect's centre, with z across the layers. Each is at its periodic image nearest that, so a bond may cross the cell's edge. An IAO charge is an atom's charge in our DFT code's intrinsic atomic orbitals. A distortion includes any shift of whole layers against each other, which so small a cell can exaggerate.", "band_edges_eV": {"HSE06": {"orthorhombic Hf₀.₅Zr₀.₅O₂": {"valence": 0.0, "conduction": 5.57}, "amorphous SiO₂": {"valence": -0.6, "conduction": 6.87}}, "HISS": {"orthorhombic Hf₀.₅Zr₀.₅O₂": {"valence": 0.0, "conduction": 6.44}, "amorphous SiO₂": {"valence": -0.65, "conduction": 7.9}}, "TASK": {"orthorhombic Hf₀.₅Zr₀.₅O₂": {"valence": 0.0, "conduction": 5.2}, "amorphous SiO₂": {"valence": -0.6, "conduction": 7.9}}, "r²SCAN": {"orthorhombic Hf₀.₅Zr₀.₅O₂": {"valence": 0.0, "conduction": 4.45}, "amorphous SiO₂": {"valence": -0.51, "conduction": 5.85}}, "G₀W₀ from HSE06, in the bulk crystal, on HSE06's scale, with no like correction to the defect's levels": {"known_error": "G₀W₀'s edges aren't shown to be better than the hybrids'. It has no vertex terms or vibrations, its gap of Si is 1.41 eV, or 26% over the 1.12 measured at room temperature, and a start from r²SCAN made seven crystals' gaps 6 to 15% narrower.", "orthorhombic Hf₀.₅Zr₀.₅O₂": {"valence": -0.77, "conduction": 5.62}}}, "lowest held charges as the Fermi level rises through the gap of orthorhombic Hf₀.₅Zr₀.₅O₂": {"HSE06": ["+1", "−1"], "HISS": ["+1", "−1"], "TASK": ["+1", "−1"], "r²SCAN": ["+1", "−1"]}, "charge_transition_levels": [{"charges": "+1/0", "eV": {"HSE06": 5.23, "HISS": 5.92, "TASK": 4.94, "r²SCAN": 4.47}, "against orthorhombic Hf₀.₅Zr₀.₅O₂": {"in the gap": ["HSE06", "HISS", "TASK"], "over the conduction edge": ["r²SCAN"]}, "in_HSE06": {"both_charges_can_be_the_lowest": false, "mass_weighted_distortion_angstrom_root_u": 8.2, "note": "The two charges differ in their bonds, so the distortion and any relaxation energy include that rebonding, which may have a barrier.", "from the edges of orthorhombic Hf₀.₅Zr₀.₅O₂, eV": {"over_valence": 5.23, "under_conduction": 0.33}, "from the edges of amorphous SiO₂, eV": {"over_valence": 5.83, "under_conduction": 1.64}, "at the fixed atoms of charge 0": {"vertical_level_eV": 3.62, "relaxation_energy_eV": 1.62}, "eV in a cell of twice the area": 5.25}}, {"charges": "+1/−1", "eV": {"HSE06": 3.49, "HISS": 4.14, "TASK": 2.86, "r²SCAN": 2.65}, "against orthorhombic Hf₀.₅Zr₀.₅O₂": {"in the gap": ["HSE06", "HISS", "TASK", "r²SCAN"]}, "in_HSE06": {"both_charges_can_be_the_lowest": true, "mass_weighted_distortion_angstrom_root_u": 8.7, "note": "The two charges differ in their bonds, so the distortion and any relaxation energy include that rebonding, which may have a barrier.", "from the edges of orthorhombic Hf₀.₅Zr₀.₅O₂, eV": {"over_valence": 3.49, "under_conduction": 2.07}, "from the edges of amorphous SiO₂, eV": {"over_valence": 4.09, "under_conduction": 3.38}, "eV in a cell of twice the area": 3.49}}, {"charges": "0/−1", "eV": {"HSE06": 1.75, "HISS": 2.37, "TASK": 0.78, "r²SCAN": 0.82}, "against orthorhombic Hf₀.₅Zr₀.₅O₂": {"in the gap": ["HSE06", "HISS", "TASK", "r²SCAN"]}, "in_HSE06": {"both_charges_can_be_the_lowest": false, "mass_weighted_distortion_angstrom_root_u": 9.5, "note": "The two charges differ in their bonds, so the distortion and any relaxation energy include that rebonding, which may have a barrier.", "from the edges of orthorhombic Hf₀.₅Zr₀.₅O₂, eV": {"over_valence": 1.75, "under_conduction": 3.82}, "from the edges of amorphous SiO₂, eV": {"over_valence": 2.35, "under_conduction": 5.12}, "eV in a cell of twice the area": 1.74}}], "U = E(q+1) + E(q−1) − 2E(q), in eV, by q": {"0": {"HSE06": -3.48, "HISS": -3.55, "TASK": -4.16, "r²SCAN": -3.65}}, "charge_states": [{"charge": "+1", "formation_energy_eV": {"HSE06": -2.68, "HISS": -3.31, "r²SCAN": -1.87}, "in_HSE06": {"net_spin_moment_mu_B": 0, "atoms": [{"atom": "H262", "bonds_angstrom": {"O121": 0.972}, "iao_charge": 0.39}], "new_bonds_angstrom": {"O121–H262": 0.97}, "largest_move_of_a_host_atom_angstrom": {"within 5 Å": 0.38, "beyond": 0.13}, "included_correction_for_periodic_images_eV": 0.04, "near_atoms_angstrom": {"O92": [-0.56, 0.15, -0.76], "O214": [0.05, -0.14, 1.89], "Zr41": [-1.78, 0.25, 0.91], "O119": [2.09, -0.6, -0.01], "Zr35": [0.65, -1.26, -1.69], "Hf50": [1.75, 1.12, 1.23], "O127": [0.47, 2.37, 0.38], "Hf36": [-0.63, 2.25, -1.47], "O121": [-1.76, -1.96, 0.87], "O120": [-2.43, 1.85, -0.22], "O103": [1.02, -2.94, -0.45], "Si169": [0.79, -1.23, 2.81], "O84": [1.23, 2.11, -2.28], "O83": [-1.08, -2.36, -2.13], "O233": [0.83, -2.64, 2.04], "O58": [0.1, -0.16, -3.44], "H262": [-2.38, -2.24, 1.57]}}, "change of HSE06's formation energy in a cell of twice the area, eV": -0.01, "higher_forms_without_the_electronic_search": {"r²SCAN": [{"eV_higher": 0.35, "net_spin_moment_mu_B": 0, "new_bonds_angstrom": {"O121–H262": 0.97}}, {"eV_higher": 0.68, "net_spin_moment_mu_B": 0, "new_bonds_angstrom": {"Zr44–H262": 2.21, "Hf46–H262": 2.32, "O103–H262": 0.99}, "broken_bonds_angstrom": {"Hf46–O103": 3.04}}, {"eV_higher": 0.77, "net_spin_moment_mu_B": 0, "new_bonds_angstrom": {"Zr41–H262": 2.11, "O92–H262": 1.03}}]}}, {"charge": "0", "formation_energy_eV": {"HSE06": 2.55, "HISS": 2.6, "r²SCAN": 2.6}, "in_HSE06": {"net_spin_moment_mu_B": 1, "atoms": [{"atom": "H262", "bonds_angstrom": {"O92": 0.972, "Zr41": 2.344, "Hf50": 2.454}, "bond_angles_degrees": [87.0, 112.5, 137.4], "iao_charge": 0.35}, {"atom": "Zr41", "bonds_angstrom": {"O121": 2.144, "O107": 2.147, "O120": 2.184, "O190": 2.199, "O214": 2.219, "O241": 2.226, "H262": 2.344}, "iao_charge": 1.34, "iao_charge_in_the_clean_stack": 1.62}], "new_bonds_angstrom": {"Zr41–H262": 2.34, "Hf50–H262": 2.45, "O92–H262": 0.97}, "largest_move_of_a_host_atom_angstrom": {"within 5 Å": 0.38, "beyond": 0.22}, "hirshfeld_spins": {"Zr41": 0.57, "Hf48": 0.15}, "hyperfine_couplings_MHz": [{"atom": "Zr41", "isotope": "Zr-91", "isotropic": 86.4, "principal_values": [59.5, 80.2, 119.5]}, {"atom": "O241", "isotope": "O-17", "isotropic": -16.7, "principal_values": [-22.7, -14.7, -12.8]}, {"atom": "O107", "isotope": "O-17", "isotropic": -5.1, "principal_values": [-15.6, -0.7, 1.1]}, {"atom": "Hf48", "isotope": "Hf-177", "isotropic": 6.1, "principal_values": [-0.2, 6.9, 11.7]}], "localised_orbitals": [{"eV": 4.12, "spin": "up", "filling": 1.0, "share_on_the_near_atoms": 0.63, "largest_shares": {"Zr41": 0.5, "Hf48": 0.11}}], "included_correction_for_periodic_images_eV": 0.0, "near_atoms_angstrom": {"H262": [0.0, 0.0, 0.0], "O92": [-0.49, 0.13, -0.83], "O214": [0.02, -0.12, 1.8], "O119": [2.04, -0.59, -0.05], "Zr41": [-2.07, 0.07, 1.09], "Zr35": [0.74, -1.38, -1.8], "Hf50": [1.76, 1.16, 1.25], "O127": [0.51, 2.39, 0.36], "O121": [-1.67, -1.95, 0.49], "Hf36": [-0.63, 2.29, -1.43], "O120": [-2.42, 1.8, -0.19], "Si169": [0.74, -1.24, 2.71], "O103": [1.15, -2.97, -0.57], "O233": [0.75, -2.64, 1.91], "O84": [1.22, 2.11, -2.3], "O83": [-1.04, -2.41, -2.25], "O58": [0.13, -0.19, -3.47], "O107": [-3.64, -0.45, -0.28], "O190": [-2.13, 1.76, 2.5], "O241": [-3.52, -0.21, 2.77]}}, "change of HSE06's formation energy in a cell of twice the area, eV": 0.0, "higher_forms_without_the_electronic_search": {"HSE06": [{"eV_higher": 0.14, "net_spin_moment_mu_B": 1, "new_bonds_angstrom": {"Zr35–H262": 2.44, "O121–H262": 0.97}}], "r²SCAN": [{"eV_higher": 0.14, "net_spin_moment_mu_B": 1, "new_bonds_angstrom": {"Zr35–H262": 2.43, "O121–H262": 0.97}}]}}, {"charge": "−1", "formation_energy_eV": {"HSE06": 4.3, "HISS": 4.97, "r²SCAN": 3.42}, "in_HSE06": {"net_spin_moment_mu_B": 0, "atoms": [{"atom": "H262", "bonds_angstrom": {"Si169": 1.479}, "iao_charge": -0.17}, {"atom": "Si169", "bonds_angstrom": {"H262": 1.479, "O254": 1.591, "O233": 1.619, "O214": 1.623}, "bond_angles_degrees": [104.9, 107.1, 107.2, 107.3, 111.2, 118.3], "iao_charge": 1.5, "iao_charge_in_the_clean_stack": 1.77}, {"atom": "O242", "bonds_angstrom": {"Si154": 1.646, "Zr44": 2.168, "Hf50": 2.275}, "bond_angles_degrees": [108.1, 121.2, 125.4], "iao_charge": -0.88, "iao_charge_in_the_clean_stack": -0.88}], "new_bonds_angstrom": {"Si169–H262": 1.48}, "broken_bonds_angstrom": {"Si169–O242": 2.74}, "largest_move_of_a_host_atom_angstrom": {"within 5 Å": 0.8, "beyond": 0.21}, "included_correction_for_periodic_images_eV": 0.05, "near_atoms_angstrom": {"O92": [-0.57, 0.19, -0.84], "O214": [-0.05, -0.18, 1.9], "Zr41": [-1.83, 0.14, 0.83], "O119": [2.0, -0.6, -0.12], "Zr35": [0.65, -1.27, -1.7], "Hf50": [1.69, 0.99, 1.31], "O127": [0.49, 2.35, 0.39], "O121": [-1.7, -1.95, 0.45], "Hf36": [-0.62, 2.25, -1.44], "O120": [-2.45, 1.83, -0.25], "O103": [1.06, -2.92, -0.51], "Si169": [-0.01, -1.5, 2.84], "O84": [1.22, 2.11, -2.31], "O233": [0.68, -2.68, 1.97], "O83": [-1.08, -2.4, -2.25], "O58": [0.1, -0.16, -3.48], "O242": [2.59, -0.82, 2.35], "Zr44": [2.56, -2.48, 0.97], "H262": [-1.41, -1.94, 3.03], "O254": [0.64, -1.39, 4.28], "Si154": [3.64, -0.64, 3.61]}}, "change of HSE06's formation energy in a cell of twice the area, eV": 0.0, "higher_forms_without_the_electronic_search": {"r²SCAN": [{"eV_higher": 0.87, "net_spin_moment_mu_B": 0, "new_bonds_angstrom": {"Zr32–H262": 2.47, "Hf37–H262": 1.94, "Zr41–H262": 2.01, "Hf50–O92": 2.45}}, {"eV_higher": 1.08, "net_spin_moment_mu_B": 0, "new_bonds_angstrom": {"Zr25–O84": 2.57, "Hf30–H262": 2.04, "Zr35–H262": 1.95, "Hf39–H262": 2.44}}, {"eV_higher": 1.14, "net_spin_moment_mu_B": 0, "new_bonds_angstrom": {"Zr34–O127": 2.51, "Hf36–H262": 2.45, "Zr41–H262": 1.93, "Hf50–H262": 2.03}}, {"eV_higher": 1.59, "net_spin_moment_mu_B": 0, "new_bonds_angstrom": {"Zr35–H262": 1.92, "Hf46–H262": 2.01}, "broken_bonds_angstrom": {"Hf46–O103": 3.16}}, {"eV_higher": 2.03, "net_spin_moment_mu_B": 0, "new_bonds_angstrom": {"Zr44–H262": 1.86, "Hf46–H262": 2.04}, "broken_bonds_angstrom": {"Hf46–O98": 2.95}}, {"eV_higher": 3.77, "net_spin_moment_mu_B": 0, "new_bonds_angstrom": {"Zr41–H262": 2.36, "O92–H262": 0.98}}, {"eV_higher": 3.96, "net_spin_moment_mu_B": 0, "new_bonds_angstrom": {"Zr35–H262": 2.39, "O121–H262": 0.98}}]}}], "agreement_of_the_functionals": {"formation_energies_of_one_sign": "3 of 3"}, "run_times": ["r²SCAN relaxation in our DFT code, 12 runs (261 to 262 atoms): 148 to 4,766 s each on 16 vCPUs (AMD EPYC, Intel Xeon).", "search of the defect's forms with the learned potential PET-MAD, 2 runs (262 atoms): 278 to 909 s each on 16 vCPUs (AMD EPYC, Intel Xeon).", "r²SCAN single point with a search for lower states in our DFT code (261 atoms): 239 s on 16 vCPUs (AMD EPYC).", "r²SCAN rough single points on the proposed forms in our DFT code, 8 runs (262 atoms): 48 to 303 s each on 16 vCPUs (AMD EPYC, Intel Xeon, Intel Xeon 6975P-C).", "relaxations with a learned potential, and not DFT, 6 runs (262 atoms): 7 to 16 s each on one shared H100.", "r²SCAN relaxation in our DFT code, 13 runs (261 to 262 atoms): 14 to 49 s each on one H100.", "r²SCAN single point with a search for lower states in our DFT code, 3 runs (262 atoms): 17 s each on one H100.", "HSE06 relaxation in our DFT code (261 atoms): 552 s on 16 vCPUs (AMD EPYC).", "HSE06 single point with a search for lower states in our DFT code (261 atoms): 51 s on one H200.", "HSE06 relaxation in our DFT code, 7 runs (262 to 523 atoms): 21 to 131 s each on one H100.", "HSE06 single point with a search for lower states in our DFT code, 3 runs (262 atoms): 55 to 58 s each on one H100.", "HISS single point with a search for lower states in our DFT code, 4 runs (261 to 262 atoms): 75 to 90 s each on one H100.", "TASK single point with a search for lower states in our DFT code, 2 runs (262 atoms): 17 to 19 s each on one H100.", "TASK single point with a search for lower states in our DFT code, 2 runs (261 to 262 atoms): 261 to 448 s each on 16 vCPUs (AMD EPYC).", "HSE06 single point with a search for lower states in our DFT code (262 atoms): 1,221 s on 32 vCPUs (AMD EPYC).", "HSE06 relaxation in our DFT code (522 atoms): 51 s on one H200."]}